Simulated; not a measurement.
{"formula": "Y6SiTe3S2", "space_group": "C2/m", "property": "optical response and colour of a metal", "method": {"name": "r²SCAN+rVV10", "program": "dft", "known_error": "In our tests on 21 metals, its reflectance near 633 nm missed the measured one by 4 percentage points in the median, but by 19 to 28 in copper, TiN and AuAl₂, and in an earlier test by 38 in VN."}, "notes": ["The spectrum is that of independent particles, without local fields or spin–orbit coupling. The free electrons' damping isn't calculated, but taken as 0.1 eV. The transitions between bands are smeared by 0.1 eV, and their lifetimes, which would smooth peaks and dips, are left out.", "A reflectance is a flat surface's at normal incidence, and the colour is that of its mirror reflection in daylight. They and ε are means over polarisations. The film is free-standing and has that mean ε, and the sunlight is AM1.5G. The sphere is far smaller than the wavelength, and a value for a range is a mean over photon energy.", "The lowest plasmon is taken as the first energy at which ε₁ rises through zero with an ε₂ under 2, or under 5 if that zero is sharp. The strongest peak of energy loss can lie far higher. Over 8 eV ε₁ often grazes zero, so the plasmon can be many eV wide, and another zero could have counted. Its energy hasn't been tested against measurement."], "structure": {"cell": {"a": 7.11, "b": 12.316, "c": 7.39, "beta": 108.65}, "sites": [["Y", "4i", 0.2606, 0, 0.7889], ["Y", "8j", 0.2358, 0.1655, 0.2114], ["Si", "2a", 0, 0, 0], ["Te", "2d", 0, 0.5, 0.5], ["Te", "4h", 0, 0.1673, 0.5], ["S", "4g", 0, 0.3334, 0]], "relaxed_in": "r²SCAN+rVV10", "starting_structure": "a calculated one from the Alexandria database"}, "values": {"unscreened_plasma_energy_of_free_electrons_eV": 3.52, "least_unscreened_plasma_energy_over_polarisations_eV": 2.39, "polarisation_of_plasmon_and_onset": "in the direction in which the crystal conducts best", "lowest_plasmon_eV": 16.43, "interband_onset_eV": null, "reflectance_percent": {"450 nm": 28, "550 nm": 30, "633 nm": 33, "650 nm": 33}, "permittivity_at_633_nm": {"ε1": 2.7, "ε2": 9.0}, "interband_ε2": {"0.5 eV": 32, "0.75 eV": 17, "1 eV": 5.6, "1.25 eV": 3.1, "1.5 eV": 5.9, "2 eV": 8.6, "3 eV": 6.4, "5 eV": 8.2}, "colour_CIELAB": {"L*": 62, "a*": 2, "b*": 4, "C*": 5}, "sunlight_absorbed_by_an_opaque_piece_percent": 57, "daylight_through_a_10_nm_film_percent": 49, "width_of_hyperbolic_range_eV": 0.61, "absorption_of_a_small_sphere_in_water_um2_per_um3": {"400 to 700 nm": 18, "700 to 1350 nm": 13}, "mean_interband_ε2_from_800_to_2500_nm": 11}, "ground_state": {"method": "r²SCAN+rVV10", "program": "dft", "energy_above_hull_meV_per_atom": 10, "magnetic_order": "none"}, "notes_on_the_results": {"notes": ["The free electrons' plasma energy is 3.52 eV (4.0 along b, 3.9 along a and 2.4 perpendicular to the ab plane). The plasmon is given for light polarised in the direction in which the crystal conducts best. That polarisation's ε₁ first rises through zero at 1.59 eV, but with an ε₂ of 4.0 that is too damped to count as a plasmon. With such a loss a zero counts only if its width is under a fifth of its energy, and this one's width is 0.52 eV. The lowest zero that is sharp, or has little loss, is the plasmon at 16.43 eV.", "Up to 8 eV, the mean ε₂ of the transitions between bands has local peaks of 11 at 1.8 eV and 8.7 at 4.5 eV. For light polarised in the direction in which the crystal conducts best, the ε₂ of the transitions between bands is already over 1 at 0.3 eV, the lowest energy that is looked at, so no onset is given. A clear window, in which it stays under 1 just above the plasmon, is looked for only where the plasmon lies under 5 eV.", "At 633 nm, by axis, ε is 2.2 + 5.6i at 9° from a, 2.3 + 5.7i along b and 3.6 + 16i nearly perpendicular to the ab plane. Depending on the polarisation, the reflectance runs from 26 to 47%, a contrast of 21 points.", "Between 0.5 and 5 eV, a small sphere of it in water absorbs with its most prominent peak at 1.42 eV, where its cross-section for each volume is 29 μm² per μm³ and ε is −3.5 + 3.5i for the polarisation that absorbs most. By 5 eV that cross-section has risen further, to 40. The sphere's plasmon needs ε₁ near −3.5 and a small ε₂.", "From 0.80 eV to 1.41 eV the crystal is hyperbolic: ε₁ is negative for one polarisation and positive for another, and in both larger in size than ε₂. The loss matters least at 1.08 eV, where ε is −16 + 6.8i along b and 11 + 2.2i perpendicular to the ab plane. Its lower end is set by the positive ε₁, and just beyond it ε is 3.3 + 3.5i perpendicular to the ab plane. Its upper end is set by the negative ε₁, and just beyond it ε is −3.5 + 3.5i along b."]}, "run_times": {"this_property": ["r²SCAN+rVV10 single point with independent-particle optics (12 atoms, 200 k-points, 115 empty bands, k·p interpolation between the k-points): 37 min on 16 vCPUs (AMD EPYC)."]}}